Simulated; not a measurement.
{"formula": "SrYAgTe3", "space_group": "P2_1/m", "property": "spin–orbit splittings at the band edges", "method": {"name": "r²SCAN with spin–orbit coupling", "program": "dft", "known_error": "In our tests on 11 semiconductors with no atom heavier than tellurium, r²SCAN's split-off energies were typically 5% under the measured ones (in Carrier and Wei, arXiv:cond-mat/0403409), while its gaps are usually too narrow, and its spin splittings have had only one test against measurement (Sakano et al., arXiv:1205.3005)."}, "notes": ["The bands, and so the gap, were made self-consistent with spin–orbit coupling, with no atom moved.", "The crystal has an inversion, which with time reversal keeps every level twofold, so no band's spins are split.", "Coordinates of k are in the reciprocal axes of the conventional cell.", "The remaining notes are on the crystal's structure and ground state.", "r²SCAN+rVV10 puts Cu's and Ag's filled d levels too high, so such a compound's gap is typically 0.6 to 1.1 eV too narrow, and can close.", "With spin–orbit coupling a gap in r²SCAN+rVV10 is usually too narrow, so it needn't be nearer the real one than the gap without."], "caution": "Some of these results are doubtful; see the notes after them.", "values": {"r²SCAN_gap_without_the_coupling_eV": 0.9, "r²SCAN_gap_with_the_coupling_eV": 0.74, "valence_top_at": "Γ", "conduction_bottom_at": "zone-boundary point k = (0, 0, 0.5)", "valence_spin_splitting_meV": 0, "valence_spin_splitting_coefficient_α_eV_Å": 0, "conduction_spin_splitting_meV": 0, "conduction_spin_splitting_coefficient_α_eV_Å": 0}, "structure": {"cell": {"a": 8.886, "b": 4.399, "c": 9.932, "beta": 104.15}, "sites": [["Ag", "2e", 0.0811, 0.25, 0.082], ["Sr", "2e", 0.1962, 0.25, 0.7511], ["Y", "2e", 0.6774, 0.25, 0.6661], ["Te", "2e", 0.0928, 0.25, 0.3694], ["Te", "2e", 0.5669, 0.25, 0.3434], ["Te", "2e", 0.7408, 0.25, 0.9816]], "relaxed_in": "r²SCAN+rVV10", "starting_structure": "a calculated one from the Alexandria database"}, "ground_state": {"method": "r²SCAN+rVV10", "program": "dft", "energy_above_hull_meV_per_atom": 0, "magnetic_order": "none"}, "notes_on_the_results": {"notes": ["Without the coupling, the valence edge at Γ has three levels within 484 meV. With it, the second pair of levels there lies 238 meV lower than the first, and the third 673 meV lower. The closest fit to one threefold level has a split-off energy of 412 meV. That doesn't count as a value, since levels so far apart may be unrelated, and fit by chance.", "Without the coupling, the conduction edge isn't a threefold level that lies clear of the other bands, so it gets no split-off energy."]}, "run_times": {"this_property": ["r²SCAN single point, 2 runs (12 atoms): 11 s (24 k-points) and 24 s (100 k-points) on 4 vCPUs (AMD EPYC).", "r²SCAN single point with band energies (12 atoms, 72 k-points, bands at 92 k-points): 16 s on 16 vCPUs (AMD EPYC).", "r²SCAN single point with band energies (12 atoms, 72 k-points, bands at 11 k-points): 14 s on 4 vCPUs (AMD EPYC).", "r²SCAN+SOC single point with band energies (12 atoms, 36 k-points, with a search for the band edges over many further k-points): 17 s on 16 vCPUs (AMD EPYC).", "Together these used 12 vCPU-minutes."]}}